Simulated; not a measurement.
{"formula": "Sc14MgHf", "space_group": "P4/mmm", "property": "altermagnetism and spin splitting", "method": {"name": "r²SCAN", "program": "dft", "known_error": "Its classing of a given order agreed with a second analysis for all 137 antiferromagnets in our tests, so it is as sure as the calculated order and structure."}, "notes": ["The values leave out spin–orbit coupling.", "The remaining notes are on the crystal's structure and ground state.", "r²SCAN can give a metal moments that are too large, or that the real one lacks, and can choose the wrong order."], "values": {"is_altermagnet": false, "largest_spin_moment_within_a_sphere_μB": 0.68}, "structure": {"cell": {"a": 6.6, "c": 9.144}, "sites": [["Sc", "1a", 0, 0, 0], ["Sc", "1c", 0.5, 0.5, 0], ["Sc", "2e", 0, 0.5, 0.5], ["Sc", "2f", 0, 0.5, 0], ["Sc", "8r", 0.256, 0.256, 0.2527], ["Mg", "1b", 0, 0, 0.5], ["Hf", "1d", 0.5, 0.5, 0.5]], "relaxed_in": "r²SCAN", "starting_structure": "a calculated one from the Alexandria database"}, "ground_state": {"method": "r²SCAN", "program": "dft", "energy_above_hull_meV_per_atom": 82, "magnetic_order": "antiferromagnetic"}, "notes_on_the_results": {"notes": ["In the calculated order, spins are parallel out to 3.38 Å, and opposed in all of the Sc5–Sc5 pairs at 4.52 Å and in none at 4.55 Å. An element's sites are numbered as they come in the structure. The real crystal's pattern can be another.", "It isn't an altermagnet, since a translation takes one spin's atoms to the other's, which makes the two spins' bands the same at every k-point. None of the orders that were searched is one."]}}